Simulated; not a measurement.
{"formula": "Sc7Ge2Te2", "space_group": "Imm2", "property": "altermagnetism and spin splitting", "method": {"name": "r²SCAN", "program": "dft", "known_error": "Its classing of a given order agreed with a second analysis for all 137 antiferromagnets in our tests, so it is as sure as the calculated order and structure."}, "notes": ["The values leave out spin–orbit coupling.", "The remaining notes are on the crystal's structure and ground state.", "r²SCAN can give a metal moments that are too large, or that the real one lacks, and can choose the wrong order."], "values": {"is_altermagnet": false, "largest_spin_moment_within_a_sphere_μB": 0.41}, "structure": {"cell": {"a": 4.012, "b": 13.912, "c": 8.841}, "sites": [["Sc", "2a", 0, 0, 0], ["Sc", "4d", 0, 0.1297, 0.403], ["Sc", "4d", 0, 0.3171, 0.6139], ["Sc", "4d", 0, 0.3482, 0.2426], ["Ge", "4d", 0, 0.2349, 0.9222], ["Te", "2a", 0, 0, 0.6609], ["Te", "2b", 0, 0.5, 0.7604]], "relaxed_in": "r²SCAN", "starting_structure": "a calculated one from the Alexandria database"}, "ground_state": {"method": "r²SCAN", "program": "dft", "energy_above_hull_meV_per_atom": 41, "magnetic_order": "antiferromagnetic"}, "notes_on_the_results": {"notes": ["In the calculated order, spins are opposed in all of the Sc1–Sc1 pairs at 4.01 Å. An element's sites are numbered as they come in the structure. The real crystal's pattern can be another.", "It isn't an altermagnet, since a translation takes one spin's atoms to the other's, which makes the two spins' bands the same at every k-point. None of the orders that were searched is one."]}}